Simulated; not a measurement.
{"material": "amorphous Y₀.₉La₀.₁O₁.₅ on Si₃Ge", "family": "amorphous insulators on silicon, germanium and other cubic channels", "design": {"channel": "Si3Ge", "host": "Y", "guest": "La", "share": 0.1, "nitrogen": 0}, "what": "one periodic stack of amorphous Y₀.₉La₀.₁O₁.₅ and Si₃Ge(001), with two interfaces", "formula": "La4Y40Ge24O82Si64", "method": "A stack is periodic, with two abrupt interfaces on Si₃Ge(001), and has no native oxide, interlayer, hydrogen or fixed charge. The insulator has just enough extra anions to take the electrons of the faces' cut bonds. The channel is an unstrained, ordered cell of eight atoms, and not a random alloy. The insulator was melted and quenched between the faces by the learned potential PET-MAD, with every mass set to 25 u, under restraints that keep the channel whole, its back bonds free of anions, the anions apart and the film unpolarised. Then r²SCAN relaxed it for up to about eight steps at one k-point, with the channel's inner planes held, and lined up the two sides by the potentials at their atoms. The insulator's edges are medians over 6 cells of the glass alone, which PET-MAD quenched and r²SCAN relaxed. They are from PBE0 with 1/ε∞ of exact exchange, in one snapshot of PET-MAD's zero-point and 300 K vibrations. The channel's edges are HSE06's at r²SCAN's lattice, with the valence edge raised as spin–orbit coupling raises r²SCAN's. The code is our DFT code, but for the channel's lattice and spin–orbit shift and the glass's ε∞, which are VASP's.", "check_against_measurements": {"summary": "This method failed its check, against internal photoemission from one group on 12 channels and photoemission from seven groups on silicon. Between channels, a change in the insulator's conduction edge over the channel's valence edge was 0.68 eV off (root mean square), where 0.5 was allowed and predicting no change gives 0.70. A change of insulator was 0.69 eV off for electrons, against 0.64, and 0.87 for holes, against 0.92. Without silica, both were about twice as far off as predicting no change. Against internal photoemission, the conduction edges of insulators other than silica lay 0.5 eV too low on silicon, on average, and 0.5 eV too high on germanium. Barriers for holes were 0.7 eV too high on average, and Al₂O₃'s and HfO₂'s on silicon 0.9 to 2.3 eV too high. Nine of the alloy channels weren't compared, SiGe among them. The channel's gap, which the barrier for electrons subtracts, is unchecked, as are the density, the permittivity and the bonds.", "properties": {}}, "caveats": ["The potential feels no long-range field, and it sets where the ions near the interface end up, and so the interface's dipole. Melting eight pairs again in r²SCAN moved their mean barriers by up to 0.7 eV, and the standard errors leave that out.", "A stack has a gap if r²SCAN gives it over 0.3 eV at its one k-point. The others are averaged in, and the mean is unsound if they are the majority.", "By our own rule, a cell is partly crystallised if its cations' strongest Bragg peak is over half a perfect crystal's. Glassy ones have 0.15 to 0.4 of it, and some lie between.", "The hybrid's gaps of these glasses can miss those of real films by about 2 eV either way. Silica's is 9.9 eV against a measured 8.9 (Afanas'ev and Stesmans, 2000)."], "against_photoemission": "This very pair wasn't compared. In the check's Y₂O₃ on Si, the insulator's conduction edge over the channel's valence edge is 0.13 eV below the median of 2 series of measurements (whose values span 0.4 eV), and the barrier for holes is 0.14 eV below the median of 2 series of measurements (whose values span 0.8 eV). This design may miss by another amount.", "this_stack": {"electron_barrier_ev": 1.928, "hole_barrier_ev": 2.72, "r2scan_gap_at_one_k_point_ev": 1.216}, "mean_of_all_stacks": {"electron_barrier_ev": 1.807, "hole_barrier_ev": 2.84, "percent_with_a_gap": 100.0}, "partly_crystallised": false, "strongest_bragg_peak_of_the_cations": 0.377, "mean_atom_of_the_channel_faces": {"bonds_to_insulator_anions": 2.062, "bonds_to_insulator_cations": 0.0, "bonds_along_the_face": 0.0, "share_with_under_four_bonds": 0.0}, "largest_force_left_ev_angstrom": 0.068, "quench_ps": 14.1, "structure_from_learned_potential": {"lattice_angstrom": [[10.99, 0.0, 0.0], [0.0, 10.99, 0.0], [0.0, 0.0, 30.97]], "sites_fractional": [["Si", 0.9955, 0.9765, 0.4465], ["Si", 0.2691, 0.2619, 0.4441], ["Si", 0.9755, 0.4867, 0.4437], ["Si", 0.2789, 0.785, 0.441], ["Si", 0.4761, 0.0083, 0.4436], ["Si", 0.7829, 0.265, 0.4475], ["Si", 0.4674, 0.4827, 0.4453], ["Si", 0.7838, 0.7761, 0.4491], ["Ge", 0.1232, 0.3751, 0.4028], ["Si", 0.3748, 0.1346, 0.3955], ["Ge", 0.1239, 0.8711, 0.3981], ["Si", 0.3775, 0.6303, 0.3999], ["Ge", 0.6264, 0.3728, 0.4059], ["Si", 0.8877, 0.1251, 0.403], ["Ge", 0.6276, 0.8809, 0.4068], ["Si", 0.8744, 0.6316, 0.4006], ["Si", 0.003, 0.2491, 0.3559], ["Ge", 0.2493, 0.0026, 0.3537], ["Si", 0.9991, 0.747, 0.3542], ["Ge", 0.249, 0.5034, 0.3557], ["Si", 0.5055, 0.2558, 0.355], ["Ge", 0.7532, 0.0039, 0.3576], ["Si", 0.5062, 0.7534, 0.3568], ["Ge", 0.7468, 0.5018, 0.3568], ["Si", 0.1236, 0.1264, 0.3105], ["Si", 0.3764, 0.3736, 0.3105], ["Si", 0.1236, 0.6264, 0.3105], ["Si", 0.3764, 0.8736, 0.3105], ["Si", 0.6236, 0.1264, 0.3105], ["Si", 0.8764, 0.3736, 0.3105], ["Si", 0.6236, 0.6264, 0.3105], ["Si", 0.8764, 0.8736, 0.3105], ["Si", 0.9986, 0.0014, 0.2671], ["Si", 0.2514, 0.2486, 0.2671], ["Si", 0.9986, 0.5014, 0.2671], ["Si", 0.2514, 0.7486, 0.2671], ["Si", 0.4986, 0.0014, 0.2671], ["Si", 0.7514, 0.2486, 0.2671], ["Si", 0.4986, 0.5014, 0.2671], ["Si", 0.7514, 0.7486, 0.2671], ["Ge", 0.1236, 0.3736, 0.2228], ["Si", 0.3764, 0.1264, 0.2228], ["Ge", 0.1236, 0.8736, 0.2228], ["Si", 0.3764, 0.6264, 0.2228], ["Ge", 0.6236, 0.3736, 0.2228], ["Si", 0.8764, 0.1264, 0.2228], ["Ge", 0.6236, 0.8736, 0.2228], ["Si", 0.8764, 0.6264, 0.2228], ["Si", 0.9986, 0.2486, 0.1774], ["Ge", 0.2514, 0.0014, 0.1774], ["Si", 0.9986, 0.7486, 0.1774], ["Ge", 0.2514, 0.5014, 0.1774], ["Si", 0.4986, 0.2486, 0.1774], ["Ge", 0.7514, 0.0014, 0.1774], ["Si", 0.4986, 0.7486, 0.1774], ["Ge", 0.7514, 0.5014, 0.1774], ["Si", 0.1236, 0.1264, 0.1331], ["Si", 0.3764, 0.3736, 0.1331], ["Si", 0.1236, 0.6264, 0.1331], ["Si", 0.3764, 0.8736, 0.1331], ["Si", 0.6236, 0.1264, 0.1331], ["Si", 0.8764, 0.3736, 0.1331], ["Si", 0.6236, 0.6264, 0.1331], ["Si", 0.8764, 0.8736, 0.1331], ["Si", 0.0026, 0.9992, 0.0902], ["Si", 0.2517, 0.2486, 0.0888], ["Si", 0.0014, 0.5008, 0.0869], ["Si", 0.2494, 0.7518, 0.0897], ["Si", 0.5001, 0.0001, 0.0876], ["Si", 0.7528, 0.2469, 0.0884], ["Si", 0.5013, 0.4975, 0.0907], ["Si", 0.7516, 0.7486, 0.0885], ["Ge", 0.1243, 0.3687, 0.0415], ["Si", 0.371, 0.1209, 0.0436], ["Ge", 0.0988, 0.8494, 0.0457], ["Si", 0.383, 0.6281, 0.0479], ["Ge", 0.6099, 0.3574, 0.045], ["Si", 0.8926, 0.135, 0.0449], ["Ge", 0.6257, 0.8718, 0.0418], ["Si", 0.8777, 0.6283, 0.0425], ["Si", 0.0274, 0.2302, 0.9921], ["Ge", 0.2158, 0.0026, 0.006], ["Si", 0.9399, 0.7382, 0.9804], ["Ge", 0.2833, 0.4811, 0.0023], ["Si", 0.4745, 0.2508, 0.9949], ["Ge", 0.7855, 0.9887, 0.0031], ["Si", 0.5139, 0.726, 0.9986], ["Ge", 0.7246, 0.5055, 0.0051], ["O", 0.9524, 0.5841, 0.796], ["Y", 0.6139, 0.0161, 0.551], ["O", 0.1159, 0.3314, 0.615], ["O", 0.6763, 0.1271, 0.8688], ["Y", 0.5635, 0.6884, 0.5284], ["Y", 0.6123, 0.6198, 0.7178], ["Y", 0.5807, 0.9987, 0.7132], ["O", 0.3128, 0.5212, 0.8441], ["Y", 0.4931, 0.5056, 0.8145], ["O", 0.2498, 0.8037, 0.6739], ["O", 0.0709, 0.0054, 0.4904], ["Y", 0.1778, 0.6136, 0.5298], ["O", 0.0258, 0.332, 0.8087], ["Y", 0.8259, 0.4356, 0.8088], ["O", 0.7404, 0.7165, 0.4955], ["O", 0.4516, 0.0106, 0.7699], ["Y", 0.7329, 0.7429, 0.8191], ["La", 0.1866, 0.1258, 0.6352], ["Y", 0.0913, 0.2867, 0.5466], ["Y", 0.0589, 0.9051, 0.8172], ["O", 0.7772, 0.588, 0.8663], ["O", 0.7507, 0.4496, 0.9514], ["O", 0.1258, 0.1233, 0.9784], ["O", 0.3223, 0.2928, 0.6621], ["O", 0.933, 0.391, 0.7083], ["O", 0.9642, 0.0625, 0.7808], ["O", 0.7744, 0.2619, 0.7732], ["O", 0.0914, 0.4503, 0.8861], ["Y", 0.13, 0.5052, 0.8157], ["Y", 0.8649, 0.0834, 0.6291], ["O", 0.8247, 0.7092, 0.7047], ["O", 0.714, 0.9276, 0.7697], ["O", 0.242, 0.4223, 0.5459], ["O", 0.2304, 0.9974, 0.8133], ["O", 0.0172, 0.1205, 0.5806], ["O", 0.84, 0.5959, 0.6138], ["O", 0.8005, 0.2783, 0.6269], ["Y", 0.9149, 0.5119, 0.9137], ["O", 0.0201, 0.5475, 0.4885], ["O", 0.4866, 0.0714, 0.4909], ["O", 0.9334, 0.4041, 0.5579], ["O", 0.6692, 0.4672, 0.6809], ["O", 0.446, 0.5214, 0.7441], ["O", 0.2737, 0.5468, 0.9498], ["Y", 0.7412, 0.2871, 0.7024], ["O", 0.4194, 0.0104, 0.8695], ["Y", 0.2258, 0.0257, 0.8937], ["Y", 0.6689, 0.3058, 0.9061], ["Y", 0.299, 0.639, 0.7153], ["O", 0.3776, 0.0252, 0.6706], ["O", 0.2599, 0.653, 0.5906], ["O", 0.1827, 0.9218, 0.5802], ["O", 0.8862, 0.8802, 0.4638], ["O", 0.4789, 0.5441, 0.4923], ["Y", 0.9866, 0.5938, 0.7257], ["O", 0.4632, 0.7623, 0.9508], ["O", 0.752, 0.0377, 0.9498], ["O", 0.6139, 0.6201, 0.9848], ["Y", 0.8658, 0.5893, 0.5427], ["Y", 0.045, 0.2311, 0.747], ["O", 0.0245, 0.0405, 0.8821], ["O", 0.2695, 0.9377, 0.9562], ["O", 0.8754, 0.3816, 0.4584], ["O", 0.0653, 0.8214, 0.7523], ["Y", 0.3918, 0.8453, 0.8244], ["O", 0.6784, 0.8445, 0.8926], ["O", 0.3674, 0.9044, 0.4522], ["Y", 0.2991, 0.979, 0.527], ["Y", 0.9523, 0.4316, 0.6356], ["La", 0.4331, 0.8246, 0.6285], ["Y", 0.3147, 0.408, 0.8994], ["O", 0.2353, 0.2076, 0.4915], ["O", 0.4556, 0.3892, 0.5955], ["O", 0.3775, 0.3636, 0.4578], ["O", 0.2438, 0.2249, 0.8761], ["O", 0.6068, 0.7053, 0.596], ["O", 0.3792, 0.3569, 0.9777], ["Y", 0.0304, 0.2553, 0.8761], ["Y", 0.9912, 0.931, 0.5508], ["O", 0.5324, 0.4419, 0.8876], ["O", 0.0323, 0.1023, 0.6868], ["O", 0.9799, 0.2963, 0.9492], ["O", 0.5759, 0.0032, 0.6192], ["O", 0.8432, 0.3467, 0.8735], ["Y", 0.3992, 0.3225, 0.7275], ["Y", 0.774, 0.0863, 0.8067], ["O", 0.8772, 0.8658, 0.84], ["O", 0.8016, 0.9763, 0.5695], ["O", 0.938, 0.8812, 0.6387], ["O", 0.1688, 0.5232, 0.7474], ["Y", 0.5759, 0.0074, 0.9119], ["O", 0.3443, 0.777, 0.7618], ["Y", 0.4088, 0.2975, 0.534], ["O", 0.7494, 0.207, 0.4935], ["Y", 0.865, 0.9105, 0.9078], ["O", 0.3301, 0.145, 0.5721], ["O", 0.5391, 0.1942, 0.9522], ["O", 0.6817, 0.5678, 0.7818], ["Y", 0.7686, 0.768, 0.6385], ["O", 0.536, 0.7043, 0.8419], ["O", 0.7664, 0.0752, 0.6921], ["Y", 0.2525, 0.7426, 0.9349], ["Y", 0.2805, 0.4612, 0.6203], ["O", 0.0912, 0.5775, 0.6602], ["O", 0.9103, 0.887, 0.9822], ["O", 0.0672, 0.7085, 0.9567], ["Y", 0.3667, 0.1508, 0.8131], ["O", 0.5816, 0.2075, 0.5643], ["O", 0.4331, 0.5943, 0.6583], ["O", 0.0156, 0.7227, 0.557], ["O", 0.6815, 0.4938, 0.5497], ["La", 0.2618, 0.9566, 0.7312], ["Y", 0.1133, 0.7537, 0.625], ["Y", 0.5943, 0.5132, 0.6184], ["O", 0.843, 0.6976, 0.9418], ["La", 0.9051, 0.922, 0.721], ["O", 0.2405, 0.7578, 0.4902], ["Y", 0.48, 0.1816, 0.6306], ["Y", 0.6277, 0.6491, 0.9087], ["O", 0.246, 0.2039, 0.7533], ["Y", 0.7503, 0.3098, 0.5546], ["O", 0.4653, 0.3123, 0.7968], ["O", 0.5943, 0.8083, 0.6839], ["O", 0.2238, 0.8181, 0.8716], ["O", 0.5521, 0.2136, 0.6983], ["O", 0.4663, 0.8648, 0.5448]]}, "structure_after_r2scan": {"lattice_angstrom": [[10.99, 0.0, 0.0], [0.0, 10.99, 0.0], [0.0, 0.0, 30.97]], "sites_fractional": [["Si", 0.9922, 0.9743, 0.4472], ["Si", 0.2618, 0.2624, 0.4425], ["Si", 0.9712, 0.4868, 0.4423], ["Si", 0.2737, 0.7809, 0.4407], ["Si", 0.4673, 0.0057, 0.4428], ["Si", 0.7775, 0.2664, 0.4458], ["Si", 0.461, 0.4815, 0.4451], ["Si", 0.7788, 0.7751, 0.4485], ["Ge", 0.1187, 0.3766, 0.4015], ["Si", 0.37, 0.1341, 0.3951], ["Ge", 0.1201, 0.8701, 0.3983], ["Si", 0.3747, 0.6289, 0.3996], ["Ge", 0.6212, 0.3735, 0.4055], ["Si", 0.886, 0.125, 0.4036], ["Ge", 0.6238, 0.8819, 0.4071], ["Si", 0.8711, 0.6325, 0.4], ["Si", 0.0005, 0.2473, 0.3553], ["Ge", 0.2472, 0.0002, 0.3534], ["Si", 0.9975, 0.7464, 0.3537], ["Ge", 0.2484, 0.5025, 0.355], ["Si", 0.5027, 0.2542, 0.3546], ["Ge", 0.7531, 0.0033, 0.3575], ["Si", 0.5047, 0.7525, 0.3567], ["Ge", 0.7454, 0.5008, 0.3563], ["Si", 0.1236, 0.1264, 0.3105], ["Si", 0.3764, 0.3736, 0.3105], ["Si", 0.1236, 0.6264, 0.3105], ["Si", 0.3764, 0.8736, 0.3105], ["Si", 0.6236, 0.1264, 0.3105], ["Si", 0.8764, 0.3736, 0.3105], ["Si", 0.6236, 0.6264, 0.3105], ["Si", 0.8764, 0.8736, 0.3105], ["Si", 0.9986, 0.0014, 0.2671], ["Si", 0.2514, 0.2486, 0.2671], ["Si", 0.9986, 0.5014, 0.2671], ["Si", 0.2514, 0.7486, 0.2671], ["Si", 0.4986, 0.0014, 0.2671], ["Si", 0.7514, 0.2486, 0.2671], ["Si", 0.4986, 0.5014, 0.2671], ["Si", 0.7514, 0.7486, 0.2671], ["Ge", 0.1236, 0.3736, 0.2228], ["Si", 0.3764, 0.1264, 0.2228], ["Ge", 0.1236, 0.8736, 0.2228], ["Si", 0.3764, 0.6264, 0.2228], ["Ge", 0.6236, 0.3736, 0.2228], ["Si", 0.8764, 0.1264, 0.2228], ["Ge", 0.6236, 0.8736, 0.2228], ["Si", 0.8764, 0.6264, 0.2228], ["Si", 0.9986, 0.2486, 0.1774], ["Ge", 0.2514, 0.0014, 0.1774], ["Si", 0.9986, 0.7486, 0.1774], ["Ge", 0.2514, 0.5014, 0.1774], ["Si", 0.4986, 0.2486, 0.1774], ["Ge", 0.7514, 0.0014, 0.1774], ["Si", 0.4986, 0.7486, 0.1774], ["Ge", 0.7514, 0.5014, 0.1774], ["Si", 0.1236, 0.1264, 0.1331], ["Si", 0.3764, 0.3736, 0.1331], ["Si", 0.1236, 0.6264, 0.1331], ["Si", 0.3764, 0.8736, 0.1331], ["Si", 0.6236, 0.1264, 0.1331], ["Si", 0.8764, 0.3736, 0.1331], ["Si", 0.6236, 0.6264, 0.1331], ["Si", 0.8764, 0.8736, 0.1331], ["Si", 0.003, 0.9972, 0.0902], ["Si", 0.2519, 0.2482, 0.0891], ["Si", 0.0017, 0.4997, 0.0874], ["Si", 0.2496, 0.7513, 0.0903], ["Si", 0.5008, 0.9987, 0.0879], ["Si", 0.7528, 0.2458, 0.0885], ["Si", 0.5023, 0.4958, 0.0907], ["Si", 0.7505, 0.7484, 0.0886], ["Ge", 0.1234, 0.3675, 0.0418], ["Si", 0.3702, 0.1181, 0.0443], ["Ge", 0.0982, 0.8449, 0.0457], ["Si", 0.3804, 0.6259, 0.0487], ["Ge", 0.6083, 0.3532, 0.0448], ["Si", 0.89, 0.1313, 0.0448], ["Ge", 0.6236, 0.87, 0.0412], ["Si", 0.8744, 0.6241, 0.0435], ["Si", 0.0257, 0.2268, 0.9933], ["Ge", 0.214, 0.001, 0.0081], ["Si", 0.93, 0.7319, 0.9814], ["Ge", 0.2836, 0.4766, 0.0031], ["Si", 0.472, 0.2468, 0.9956], ["Ge", 0.7834, 0.9863, 0.0024], ["Si", 0.5121, 0.7211, 0.9995], ["Ge", 0.7214, 0.502, 0.0057], ["O", 0.9474, 0.5693, 0.7916], ["Y", 0.5939, 0.0156, 0.549], ["O", 0.0977, 0.3153, 0.6133], ["O", 0.6628, 0.1319, 0.866], ["Y", 0.5606, 0.6822, 0.5293], ["Y", 0.6052, 0.6235, 0.7205], ["Y", 0.5682, 0.0026, 0.7049], ["O", 0.3049, 0.5193, 0.8427], ["Y", 0.4881, 0.503, 0.8155], ["O", 0.2324, 0.793, 0.674], ["O", 0.0657, 0.0003, 0.4921], ["Y", 0.1728, 0.6089, 0.5293], ["O", 0.017, 0.3245, 0.8091], ["Y", 0.8163, 0.4354, 0.8109], ["O", 0.7349, 0.7127, 0.4944], ["O", 0.4591, 0.0322, 0.7641], ["Y", 0.7329, 0.7464, 0.8212], ["La", 0.1615, 0.1084, 0.6326], ["Y", 0.0726, 0.275, 0.5448], ["Y", 0.0452, 0.9215, 0.8181], ["O", 0.7729, 0.5791, 0.8674], ["O", 0.7498, 0.4473, 0.9521], ["O", 0.1244, 0.12, 0.9801], ["O", 0.303, 0.2833, 0.6634], ["O", 0.9277, 0.3737, 0.7047], ["O", 0.9389, 0.0686, 0.7844], ["O", 0.7523, 0.2746, 0.7718], ["O", 0.0878, 0.4452, 0.8852], ["Y", 0.1221, 0.4948, 0.8142], ["Y", 0.8078, 0.0714, 0.6237], ["O", 0.8321, 0.704, 0.7028], ["O", 0.7212, 0.9097, 0.7739], ["O", 0.2225, 0.4154, 0.547], ["O", 0.2317, 0.9863, 0.8137], ["O", 0.9868, 0.1137, 0.5806], ["O", 0.8462, 0.5947, 0.6108], ["O", 0.7764, 0.2777, 0.6243], ["Y", 0.9128, 0.5127, 0.9145], ["O", 0.0158, 0.5448, 0.4876], ["O", 0.4735, 0.0674, 0.4904], ["O", 0.9186, 0.3966, 0.5558], ["O", 0.6696, 0.4804, 0.6797], ["O", 0.4425, 0.5174, 0.7442], ["O", 0.267, 0.5417, 0.9509], ["Y", 0.7295, 0.2913, 0.7013], ["O", 0.4166, 0.0014, 0.8694], ["Y", 0.2246, 0.0216, 0.8958], ["Y", 0.6638, 0.3055, 0.9071], ["Y", 0.2936, 0.6365, 0.7174], ["O", 0.3818, 0.0114, 0.6664], ["O", 0.2495, 0.6494, 0.5912], ["O", 0.1673, 0.9181, 0.582], ["O", 0.8828, 0.8771, 0.4631], ["O", 0.4692, 0.5436, 0.4924], ["Y", 0.9778, 0.5689, 0.7221], ["O", 0.4606, 0.7587, 0.952], ["O", 0.7504, 0.0309, 0.9486], ["O", 0.6086, 0.6131, 0.9855], ["Y", 0.8615, 0.5854, 0.5403], ["Y", 0.0399, 0.2223, 0.748], ["O", 0.0227, 0.0353, 0.8831], ["O", 0.2658, 0.9346, 0.9584], ["O", 0.8698, 0.383, 0.4568], ["O", 0.0671, 0.839, 0.7543], ["Y", 0.3775, 0.8287, 0.8291], ["O", 0.6808, 0.8454, 0.888], ["O", 0.3616, 0.9002, 0.4511], ["Y", 0.2834, 0.9684, 0.527], ["Y", 0.9353, 0.4191, 0.6316], ["La", 0.4134, 0.8063, 0.6286], ["Y", 0.3033, 0.4067, 0.8987], ["O", 0.2222, 0.2096, 0.4896], ["O", 0.4351, 0.3828, 0.5965], ["O", 0.3712, 0.3622, 0.4572], ["O", 0.2388, 0.2201, 0.8771], ["O", 0.5936, 0.697, 0.5976], ["O", 0.376, 0.3522, 0.9783], ["Y", 0.0224, 0.2497, 0.8768], ["Y", 0.972, 0.9262, 0.5515], ["O", 0.5284, 0.4418, 0.8881], ["O", 0.0668, 0.0707, 0.6982], ["O", 0.9802, 0.2925, 0.9501], ["O", 0.6043, 0.0282, 0.622], ["O", 0.8393, 0.3431, 0.8752], ["Y", 0.3868, 0.3179, 0.7289], ["Y", 0.7413, 0.0955, 0.8007], ["O", 0.9022, 0.8183, 0.847], ["O", 0.7788, 0.9676, 0.56], ["O", 0.9137, 0.8854, 0.6345], ["O", 0.1635, 0.5131, 0.7453], ["Y", 0.5768, 0.0052, 0.9098], ["O", 0.3485, 0.774, 0.7626], ["Y", 0.3887, 0.2931, 0.5335], ["O", 0.7409, 0.2107, 0.4919], ["Y", 0.8673, 0.8968, 0.9085], ["O", 0.3144, 0.1365, 0.5711], ["O", 0.5364, 0.1902, 0.9527], ["O", 0.6751, 0.571, 0.7833], ["Y", 0.7605, 0.7526, 0.6393], ["O", 0.5284, 0.6967, 0.8455], ["O", 0.764, 0.0815, 0.6953], ["Y", 0.245, 0.7392, 0.9393], ["Y", 0.2547, 0.4498, 0.6218], ["O", 0.0828, 0.5588, 0.6562], ["O", 0.908, 0.8822, 0.9835], ["O", 0.0523, 0.6952, 0.9551], ["Y", 0.3657, 0.1444, 0.814], ["O", 0.5623, 0.2094, 0.5612], ["O", 0.4193, 0.5915, 0.6591], ["O", 0.0108, 0.7175, 0.5553], ["O", 0.6689, 0.4992, 0.55], ["La", 0.254, 0.9564, 0.7319], ["Y", 0.0963, 0.7418, 0.6243], ["Y", 0.5714, 0.5074, 0.6201], ["O", 0.8281, 0.697, 0.9436], ["La", 0.9021, 0.9173, 0.7209], ["O", 0.2363, 0.7557, 0.4904], ["Y", 0.4611, 0.1847, 0.6293], ["Y", 0.6229, 0.6426, 0.9087], ["O", 0.2382, 0.2036, 0.7582], ["Y", 0.7303, 0.3124, 0.5525], ["O", 0.4555, 0.3113, 0.7977], ["O", 0.589, 0.8047, 0.6826], ["O", 0.2259, 0.814, 0.877], ["O", 0.541, 0.2221, 0.6941], ["O", 0.4537, 0.8624, 0.5482]]}, "definitions": "The barrier for holes is the channel's valence edge less the insulator's, and that for electrons is the insulator's conduction edge less the channel's. By our own rule, the glass's valence edge passes over one filled level for every 20 anions, which in oxides usually puts it 0.2 to 0.7 eV under the highest, and with nitrogen can put it further. Its conduction edge passes over up to as many empty levels that are spread over fewer than ten atoms.", "run_times": ["r²SCAN and HSE06 on the channel's crystal in our DFT code (8 atoms): 120 s on 16 vCPUs (Intel Xeon).", "melt, quench and vibrations of the glass with PET-MAD, 6 runs (100 atoms): 885 to 1,551 s each on 4 vCPUs (AMD EPYC, Intel Xeon).", "r²SCAN relaxation of the glass in our DFT code, 6 runs (100 atoms): 104 to 495 s each on 16 vCPUs (AMD EPYC, Intel Xeon).", "levels of the glass in our DFT code, once with HSE06 and twice with dielectric-dependent PBE0, 6 runs (100 atoms): 211 to 516 s each on 16 vCPUs (AMD EPYC, Intel Xeon).", "melt and quench of the insulator on the channel with PET-MAD, 10 runs (214 atoms): 561 to 1,478 s each on 16 vCPUs (AMD EPYC, Intel Xeon).", "r²SCAN relaxation of the stack in our DFT code, 10 runs (214 atoms): 145 to 557 s each on 16 vCPUs (AMD EPYC, Intel Xeon)."]}